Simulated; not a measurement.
{"formula": "In2AsP", "space_group": "R3m", "property": "second-order optical susceptibility", "method": {"name": "r²SCAN perturbation theory to third order, for the electrons at low frequency with the ions held, on the structure from r²SCAN+rVV10", "program": "The DFT code, with our own scripts for the figures over directions", "known_error": "The error of these figures isn't known, since our tests against measurement counted no such run."}, "notes": ["The response has local fields but no excitons, and keeps r²SCAN's own gap, which is about 0.5 eV on its k-mesh, though a mesh can miss the band edges."], "caution": "Some of these results are doubtful; see the notes after them.", "values": {"powder_d_pm_per_V": null, "largest_d_with_pump_and_harmonic_polarised_alike_pm_per_V": null}, "structure": {"cell": {"a": 4.23, "c": 20.728}, "sites": [["In", "3a", 0, 0, 0], ["In", "3a", 0, 0, 0.4955], ["As", "3a", 0, 0, 0.6224], ["P", "3a", 0, 0, 0.1231]], "relaxed_in": "r²SCAN+rVV10", "starting_structure": "a calculated one from the Alexandria database"}, "ground_state": {"method": "r²SCAN+rVV10", "program": "dft", "energy_above_hull_meV_per_atom": 6, "magnetic_order": "none"}, "notes_on_the_results": {"notes": ["This run failed a check, so its figures are only in these notes, as calculated, and aren't given as values. In r²SCAN+rVV10 the least direct gap is only 0.52 eV, under our limit of 0.7 eV, below which a response of third order depends strongly on the gap, and may not be converged.", "d = χ⁽²⁾/2 in pm/V, with x along a and z along c: d₃₃ = +161, d₂₂ = −113, d₃₁ = −69.5, and symmetry gives the rest.", "Kurtz and Perry's root mean square over orientations, as for a powder, is 113 pm/V. With the pump and its harmonic polarised alike, d reaches 161 pm/V, along c.", "The electrons' refractive index at low frequency is 3.335 for light polarised across c and 3.312 along it. Miller's ratio, the powder's d over the cube of the mean susceptibility of 10.1, is 0.110 pm/V. The run bounds its own numerical error at 0.12 pm/V in an entry of d.", "The remaining notes are on the crystal's structure and ground state.", "At its size, the gap in r²SCAN+rVV10 is typically 20 to 40% too narrow, by our tests, and can be under half the real one."]}, "run_times": {"this_property": ["r²SCAN DFPT Raman tensors and χ⁽²⁾ with their ground state (4 atoms, 6×6×6 k-mesh, 10×10×10 k-mesh for the density and further k-points of its own for the field's response): 6.0 min on 16 vCPUs (AMD EPYC)."]}}